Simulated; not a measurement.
{"formula": "WRhPd", "space_group": "Cmcm", "property": "relaxed structure and formation energy", "method": {"name": "r²SCAN", "program": "our DFT code", "known_error": "On alloys and other crystals with few anions or none in our tests, it missed measured formation enthalpies by 0.05 eV per atom and volumes by 1.5% on average. Its competing phases and elements may have used any of our builds. Put on one zero, their energies agreed within 0.13 meV per atom in nine of ten, but about one magnetic run in fifty ended in another state."}, "notes": ["A learned potential took the relaxation's first steps, and DFT finished it. No distortion of lower symmetry was looked for, except any that an order of spins or orbitals brings, so the crystal may be unstable against one.", "The values with spin–orbit coupling rest on a further run, with no atom moved. All the others leave it out. In our tests on six compounds, our DFT code and VASP differed by 0.01 eV per atom on average in the coupling's effect on the formation energy.", "The hull is built from a list of measured and predicted phases of these elements, in the same method. Most of those were relaxed by a learned potential and then loosely by DFT, which in a few left the potential's cell as it was.", "In our tests the cohesive energies of 22 transition metals missed by 0.4 eV per atom on average, and a compound carries its elements' errors in proportion.", "The states at the Fermi level are averaged over about 0.1 eV.", "The formation energy is relative to bcc W, fcc Rh and fcc Pd (ferromagnetic in r²SCAN, unlike the real metal; the moments lower that metal by about 10 meV per Pd atom).", "Our list of phases has no other structure of this formula, so none was compared."], "values": {"formation_energy_eV_per_atom": -0.157, "energy_above_hull_meV_per_atom": 15, "cohesive_energy_eV_per_atom": 5.99, "band_gap_eV": 0.0, "states_at_fermi_level_per_eV_per_atom": 0.59, "unenhanced_sommerfeld_coefficient_mJ_per_K2_per_mol_of_atoms": 1.4, "density_g_per_cm3": 14.96, "volume_Å3_per_atom": 14.55, "magnetic_order": "none", "formation_energy_with_spin_orbit_eV_per_atom": -0.144, "band_gap_with_spin_orbit_eV": 0.0, "states_at_fermi_level_with_spin_orbit_per_eV_per_atom": 0.6, "dimensions_of_bonding": 3, "is_polar": false, "nearest_neighbours_Å": {"Rh–Rh": 2.7, "W–Rh": 2.7, "Pd–Pd": 2.72}, "neighbours": {"W": "6 Rh (2 at 2.70 and 4 at 2.72 Å), 2 W at 2.75 Å and 4 Pd (2 at 2.76 and 2 at 2.78 Å) [anticuboctahedron]", "Rh": "4 Rh (2 at 2.70 and 2 at 2.75 Å), 6 W (2 at 2.70 and 4 at 2.72 Å) and 2 Pd at 2.79 Å [anticuboctahedron]", "Pd": "6 Pd (4 at 2.72 and 2 at 2.75 Å), 4 W (2 at 2.76 and 2 at 2.78 Å) and 2 Rh at 2.79 Å [anticuboctahedron]"}, "lowest_mixture_of_other_formulas": [{"formula": "WRh2", "space_group": "Pnma", "share_of_atoms": 0.5, "formation_energy_eV_per_atom": -0.264, "structure_is_from": "Alexandria"}, {"formula": "WPd8", "space_group": "I4/mmm", "share_of_atoms": 0.375, "formation_energy_eV_per_atom": -0.107, "structure_is_from": "Alexandria"}, {"formula": "W", "share_of_atoms": 0.125}], "energy_above_that_mixture_meV_per_atom": 15}, "structure": {"cell": {"a": 2.751, "b": 14.336, "c": 4.427}, "sites": [["W", "4c", 0, 0.1084, 0.25], ["Rh", "4c", 0, 0.4461, 0.25], ["Pd", "4c", 0, 0.7768, 0.25]], "relaxed_in": "r²SCAN", "before_relaxation": {"source": "a calculated one from the Alexandria database", "space_group": "Cmcm", "cell": {"a": 2.781, "b": 14.458, "c": 4.458}, "sites": [["W", "4c", 0, 0.1083, 0.25], ["Rh", "4c", 0, 0.4456, 0.25], ["Pd", "4c", 0, 0.7766, 0.25]]}}, "notes_on_the_results": {"notes": ["No lower state came from starting with parallel or opposed spins."]}, "run_times": {"relaxation_and_ground_state": ["The learned potential PET-MAD, first guess at the structure, which DFT may not use (6 atoms): 12 s on 4 vCPUs (AMD EPYC).", "Our DFT code, r²SCAN single point, 10 runs: from 6 s (6 atoms, 400 k-points, light settings) to 24 s (12 atoms, 200 k-points, spin-polarised, light settings) on 4 vCPUs (AMD EPYC), summing to 2.0 min.", "Our DFT code, r²SCAN single point, 3 runs (12 atoms, spin-polarised, light settings): from 9 s (180 k-points) to 18 s (240 k-points) on 16 vCPUs (AMD EPYC), summing to 40 s.", "Our DFT code, r²SCAN relaxation (6 atoms, 450 k-points, 5 steps): 21 s on 4 vCPUs (AMD EPYC).", "Our DFT code, r²SCAN relaxation (6 atoms, 1,080 k-points, 4 steps): 15 s on 16 vCPUs (AMD EPYC).", "Our DFT code, r²SCAN single point with band energies (6 atoms, 480 k-points, bands at 415 k-points): 8 s on 16 vCPUs (AMD EPYC).", "Our DFT code, r²SCAN single point with density of states (6 atoms, 288 k-points, 2,304-point k-mesh for the density of states): 15 s on 4 vCPUs (AMD EPYC).", "Our DFT code, r²SCAN+SOC single point with density of states (6 atoms, 288 k-points, 2,304-point k-mesh for the density of states): 21 s on 16 vCPUs (AMD EPYC).", "Together these used 34 vCPU-minutes."]}}